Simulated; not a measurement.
{"formula": "K3BiPu3Se8", "space_group": "R-3m", "property": "electric field gradients and quadrupole couplings", "method": {"name": "r²SCAN+rVV10", "program": "dft", "known_error": "In our tests on 74 crystals, none a known magnet or with a U, 83 quadrupole couplings lay typically 10% from the measured ones, but small ones can be far off, and in four salts with nearly degenerate d orbitals Fe's Mössbauer splittings were mostly 1.6 to 3 times too large."}, "notes": ["The gradients are for atoms at rest. Vzz is the tensor's principal value of largest size. A coupling is the size of eQVzz/h, for the isotope's tabulated quadrupole moment Q (Stone, IAEA, INDC(NDS)-0833, 2021, and for Bi arXiv:2503.19488). A site's number counts its element's sites in the structure's order. The gradients are calculated with harder PAW data than usual, which can change the gradients at elements other than Bi by about a tenth.", "Spin–orbit coupling is left out, which can move the gradients at and beside Bi and Pu. In our tests it moved some heavy elements' by next to nothing, and Bi's in Bi₂Se₃ by over half.", "The gradients are those of the magnetic state, whose order, uneven filling of the orbitals or slight distortion can give a site a gradient or an asymmetry that the structure's symmetry forbids. Where it makes a site's atoms differ, the largest is given. An NQR line leaves out the hyperfine field of that order, which would split it.", "The remaining notes are on the crystal's structure and ground state.", "A partly filled 5f shell has several states in r²SCAN, and a calculation can end in one that is up to 0.1 eV per atom above the lowest, with another gap and another ranking of the magnetic orders.", "r²SCAN puts the filled 5f levels of plutonium too high and the empty ones too low, which can close a gap.", "r²SCAN+rVV10 can give a metal moments that are too large, or that the real one lacks, and can choose the wrong order."], "caution": "Some of these results are doubtful; see the notes after them.", "structure": {"cell": {"a": 8.447, "c": 22.73}, "sites": [["K", "9d", 0.5, 0, 0.5], ["Bi", "3a", 0, 0, 0], ["Pu", "9e", 0.5, 0, 0], ["Se", "6c", 0, 0, 0.2638], ["Se", "18h", 0.1624, 0.8376, 0.5968]], "relaxed_in": "r²SCAN+rVV10", "starting_structure": "a calculated one from the Alexandria database"}, "values": {"sites": {"K": {"Vzz_1e21_V_per_m2": -1.15, "asymmetry": 0.77, "isotope": "39K", "quadrupole_coupling_size_MHz": 1.67, "highest_NQR_line_MHz": 0.915}, "Bi": {"Vzz_1e21_V_per_m2": -11.2, "asymmetry": 0.0, "Vzz_axis": "along c", "isotope": "209Bi", "quadrupole_coupling_size_MHz": 114, "highest_NQR_line_MHz": 19.1}, "Pu": {"Vzz_1e21_V_per_m2": null}, "Se1": {"Vzz_1e21_V_per_m2": 2.32, "asymmetry": 0.0}, "Se2": {"Vzz_1e21_V_per_m2": 13.5, "asymmetry": 0.05}}}, "ground_state": {"method": "r²SCAN+rVV10", "program": "dft", "energy_above_hull_meV_per_atom": 22, "magnetic_order": "antiferromagnetic"}, "notes_on_the_results": {"notes": ["In 10²¹ V/m², Vzz comes out as −10.3 (asymmetry 0.85) at Pu. That isn't given as a value, since the f shell may be partly filled, and this calculation can't be relied on for which of its orbitals are filled.", "By Löwdin's projections, Bi's p orbital along the axis of Vzz holds 0.80 electrons, and the two across it 0.73 each on average. These counts move charge from anions to cations, so they compare only between sites with like neighbours, and to about 0.03 electron. In our tests an imbalance of under 0.2 electron followed the gradient poorly.", "At K, Se1 and Se2, a coarser mesh of k-points may change the gradient by up to a quarter, or by 0.04 × 10²¹ V/m² where it is small.", "Where the asymmetry is near 1, Vzz's sign and axis say little.", "The remaining notes are on the crystal's structure and ground state.", "The ground state's moments on plutonium are the spins alone, without the orbital moments that spin–orbit coupling brings. The real moments on plutonium, and their order, may be quite different, or they may vanish."]}, "run_times": {"this_property": ["r²SCAN+rVV10 single point with electric field gradients, 2 runs (30 atoms, spin-polarised, 800 eV cutoff): 17 min (108 k-points) and 64 min (64 k-points) on 32 vCPUs (Intel Xeon).", "r²SCAN+rVV10 single point (30 atoms, 108 k-points, spin-polarised): 2.0 min on 16 vCPUs (AMD EPYC).", "Together these used 44 vCPU-hours."]}}